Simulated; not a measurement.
{"formula": "Ca2CuTcO6", "space_group": "P2_1/c", "property": "relaxed structure and formation energy", "method": {"name": "r²SCAN+U (U = 3 eV on Cu)", "program": "dft", "known_error": "On oxides, oxysalts and halides of mono- and divalent Cu in our tests, each left out of the fit of its elements' energies, it missed measured formation enthalpies by 0.02 eV per atom on average. Its competing phases and elements may have used any of our builds. Put on one zero, their energies agreed within 0.13 meV per atom in nine of ten, but about one magnetic run in fifty ended in another state."}, "notes": ["A learned potential took the relaxation's first steps, and DFT finished it. No distortion of lower symmetry was looked for, except any that an order of spins or orbitals brings, so the crystal may be unstable against one.", "The hull is built from a list of measured and predicted phases of these elements, in the same method. Most of those were relaxed by a learned potential and then loosely by DFT, which in a few left the potential's cell as it was.", "The energies of the metals with a U, and of O₂, F₂ and Cl₂, each have a shift that is fitted to measured formation enthalpies.", "The density takes Tc's mass number as 98.", "A label such as O1 counts that element's sites, in the structure's order.", "The formation energy is relative to fcc Ca, Cu's fitted energy, hcp Tc and O₂'s fitted energy.", "Our list of phases has no other structure of this formula, so none was compared.", "Technetium has no stable isotope, so this crystal is radioactive.", "r²SCAN+U can choose the wrong magnetic order, or give one to a crystal that really has none."], "caution": "Some of these results are doubtful; see the notes after them.", "structure": {"cell": {"a": 5.377, "b": 5.731, "c": 9.199, "beta": 126.11}, "sites": [["Ca", "4e", 0.2425, 0.0663, 0.7522], ["Cu", "2a", 0, 0, 0], ["Tc", "2d", 0.5, 0, 0.5], ["O", "4e", 0.171, 0.1727, 0.4546], ["O", "4e", 0.266, 0.7129, 0.4469], ["O", "4e", 0.3449, 0.0364, 0.25]], "relaxed_in": "r²SCAN+U (U = 3 eV on Cu)", "before_relaxation": {"source": "a calculated one from the Alexandria database", "space_group": "P2_1/c", "cell": {"a": 5.44, "b": 5.783, "c": 9.249, "beta": 125.61}, "sites": [["Ca", "4e", 0.2351, 0.0687, 0.7488], ["Cu", "2a", 0, 0, 0], ["Tc", "2d", 0.5, 0, 0.5], ["O", "4e", 0.1609, 0.1764, 0.4517], ["O", "4e", 0.2725, 0.7161, 0.4441], ["O", "4e", 0.3542, 0.0357, 0.2539]]}}, "values": {"formation_energy_eV_per_atom": -2.214, "energy_above_hull_meV_per_atom": 26, "band_gap_eV": 0.15, "gap_is_direct": false, "least_direct_gap_eV": 0.19, "density_g_per_cm3": 4.9, "volume_Å3_per_atom": 11.45, "magnetic_order": "ferrimagnetic", "kind_of_order_is_decided_in_this_method": true, "net_moment_μB_per_formula_unit": 0.0, "dimensions_of_bonding": 3, "is_polar": false, "nearest_neighbours_Å": {"Tc–O": 1.85, "Cu–O": 1.94, "Ca–O": 2.31}, "neighbours": {"Ca": "8 O at 2.31 to 2.60 Å [1 more O at 3.20 Å]", "Cu": "6 O (2 at 1.94, 2 at 2.14 and 2 at 2.23 Å) [CuO₆ octahedron, uneven bonds, angles 85 to 95°]", "Tc": "6 O (2 at 1.85, 2 at 1.94 and 2 at 1.95 Å) [TcO₆ octahedron]", "O1": "1 Tc at 1.85 Å, 1 Cu at 2.23 Å and 3 Ca (1 at 2.34, 1 at 2.59 and 1 at 2.60 Å)", "O2": "1 Tc at 1.95 Å, 1 Cu at 2.14 Å and 3 Ca (1 at 2.35, 1 at 2.56 and 1 at 2.59 Å)", "O3": "1 Cu at 1.94 Å, 1 Tc at 1.94 Å (Cu–O–Tc 147°) and 2 Ca at 2.31 and 2.35 Å"}, "shortest_distances_of_other_pairs_Å": {"Ca–Tc": 3.09, "Ca–Cu": 3.11, "Cu–Tc": 3.72, "Ca–Ca": 3.76}, "lowest_mixture_of_other_formulas": [{"formula": "CaTcO4", "space_group": "I4_1/a", "share_of_atoms": 0.6, "formation_energy_eV_per_atom": -2.357, "structure_is_from": "OQMD"}, {"formula": "Ca2CuO3", "space_group": "Immm", "share_of_atoms": 0.24, "formation_energy_eV_per_atom": -2.476, "structure_is_from": "the Materials Project"}, {"formula": "CaCu3O4", "space_group": "Pm-3n", "share_of_atoms": 0.16, "formation_energy_eV_per_atom": -1.446, "structure_is_from": "the Materials Project"}], "energy_above_that_mixture_meV_per_atom": 26}, "notes_on_the_results": {"notes": ["Through its 8 O, Ca shares faces with 1 Cu and 1 Tc, edges with 4 Ca, 2 Cu and 2 Tc, and corners with 6 Ca, 1 Cu and 1 Tc. Through its 6 O, Cu shares faces with 2 Ca, edges with 4 Ca, and corners with 2 Ca and 6 Tc. Through its 6 O, Tc shares faces with 2 Ca, edges with 4 Ca, and corners with 2 Ca and 6 Cu.", "Occupations of the d shells' natural orbitals, out of 1 for each spin, with U = 3 eV on Cu: Cu, majority 1.00, 0.99 × 3, 0.98 and minority 1.00, 0.99 × 2, 0.98, 0.40.", "The electrons with a U may settle in several states, and this is the lowest that a search found in this cell.", "The band gap is indirect, from a point near k = (0.5, 0.14, −1) to Γ. Both edges of the gap belong to the spin of the negative moments. The least direct gap within one spin lies at a point near k = (0.5, 0.14, −1). Here k is in the reciprocal axes of the conventional cell.", "The crystal has moments on Tc, which has no U, and in our tests on such compounds so narrow a gap in r²SCAN+U was typically a seventh of HSE06's."]}, "run_times": {"relaxation_and_ground_state": ["The learned potential PET-MAD, first guess at the structure, which DFT may not use (20 atoms): 23 s on 4 vCPUs (Intel Xeon).", "r²SCAN+U single point (20 atoms, 48 k-points, spin-polarised): 9.8 min on 4 vCPUs (Intel Xeon).", "r²SCAN+U search for the lowest filling of the orbitals, 2 runs (20 atoms, 12 k-points, spin-polarised, light settings): 30 s each on 4 vCPUs (Intel Xeon).", "r²SCAN+U single point, 4 runs (20 atoms): from 18 s (90 k-points, light settings) to 40 s (48 k-points, spin-polarised) on 4 vCPUs (Intel Xeon), summing to 1.9 min.", "r²SCAN+U single point, 27 runs (spin-polarised): from 12 s (20 atoms, 90 k-points, light settings) to 3.0 min (40 atoms, 96 k-points) on 16 vCPUs (Intel Xeon), summing to 17 min.", "r²SCAN+U relaxation, 3 runs: from 18 s (20 atoms, 90 k-points, 7 steps) to 1.9 min (20 atoms, 180 k-points, spin-polarised, 10 steps) on 16 vCPUs (Intel Xeon), summing to 4.0 min.", "r²SCAN+U single point with band energies, 3 runs (20 atoms, 192 k-points, spin-polarised): from 38 s (bands at 15 k-points) to 57 s (bands at 181 k-points) on 16 vCPUs (Intel Xeon), summing to 2.2 min.", "Together these used 7.1 vCPU-hours."]}}